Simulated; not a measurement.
{"property": "capture of carriers at a defect's level", "host": "β-Ga₂O₃", "formula": "Ga2O3", "space_group": "C2/m", "defect": "Al on a site of Ga next to an interstitial O", "symbol": "Al_Ga–O_i", "level": "(+2/+1)", "lies_on": "site 2 of Ga's 2 kinds (6 O at a mean 2.00 Å in the crystal)", "method": "Every value is calculated by DFT, and not measured, in our plane-wave PAW DFT code. Each is under its method's name: the screened hybrid HSE06; DD-r²SCAN, which is r²SCAN with a share of 1/ε∞ = 0.265 of unscreened exact exchange; the middle-range hybrid HISS; or plain r²SCAN, whose gap is too narrow. The cell has 170 sites, on r²SCAN's lattice, with one mean-value k-point and smooth cutoffs centred on 510 eV (HSE06 and HISS) and 540 eV (DD-r²SCAN and r²SCAN). Each charge's start came from a search of many sites, shapes and spins in r²SCAN and HSE06, on an earlier build. HSE06 relaxed those starts. To find two states that a downhill path joins, one charge's structure is then given the other charge and relaxed. Each method relaxed both states at those spins, and followed each along the line through the minima, with closed shells kept unpolarised. Lower electronic states were searched for at both minima's structures, and not at the other points. The points take a looser SCF tolerance than the default, which moved a test's energy by under 0.2 meV. Where the carrier leaves its orbital on the defect, the difference of the two curves is extended as a straight line. Levels have Kumagai and Oba's correction (Phys. Rev. B 89, 195205), and count from that method's own band edges. The ions beyond the cell are added, as a second vibration that a point charge displaces, to the relaxation energies, Huang–Rhys factors, light, barriers and cross-sections. Cross-sections follow Alkauskas, Yan and Van de Walle (Phys. Rev. B 90, 075202), on each method's anharmonic curves. All take HSE06's electron–phonon coupling with the bands within 26 meV of the edge, uncorrected for the cell's charge, and a point charge's Sommerfeld factor at HSE06's harmonic mean mass. That analysis is by our own code. There is no spin–orbit coupling, dispersion term, vibrational entropy or narrowing of the gap by vibrations.", "lab_check": {"result": "This kind missed most of the marks that were set before it was compared with measurements. Only its levels passed. The figures are HSE06's, mostly for Si, Ge and GaN, and no gate oxide or silicon nitride was checked.", "levels": "Passed in HSE06 and DD-r²SCAN, and missed in the other two. 55 of 57 were found, and missed by 0.13 eV on average (10% of the gap), and by up to 0.67. DD-r²SCAN's missed by 0.13, HISS's by 0.18 and r²SCAN's by 0.28. Differences within a host missed by 0.14 eV, which is 90% of their mean size, though those over 0.2 eV had the right sign in 93% of pairs. The only three in oxides (Ga₂O₃ and ZnO) were all about 0.4 eV too shallow (34 to 71% of their depth). HSE06's gaps of GaN and AlN are 8% too narrow, and the other hybrids' 5 to 16% too wide. Oxides' gaps may be further off.", "relaxation_energies": "Missed. 20 were too large by 0.17 eV on average (53% of the measured mean), as an offset and not a factor, and the other hybrids' were larger still. In GaN about 0.07 eV of that comes from how the measured ones are defined. Changes within a host were good to 28%, and those over 0.1 eV had the right sign in 96% of pairs. Ten phonon energies were 37% too low, largely as they leave out the ions beyond the cell.", "light": "Missed. All 16 energies were too low, by 0.45 eV on average (17%; DD-r²SCAN's missed by 12% and HISS's by 11%) and by up to 1.3 in ZnO, though changes over 0.2 eV within a host all had the right sign. Ten widths in GaN were within 11% on average, but their order was unreliable.", "cross_sections": "Missed badly. 30 of 44 got a value. The 16 that release under three times their relaxation energy were off by a median factor of 10, and by up to 10⁵. The other 14 were off by a median factor of about 6,000, and by up to 10¹⁰ or more, nearly all too low, as were all 7 at attractive centres.", "barriers": "Missed. The cross-sections' own had a value for only 11, which missed by 0.02 eV on average, or as much as their size. Of the 16 classical barriers on the curves, 8 were under 0.1 eV, and the rest were 0.12 to 2.3 eV. So a high barrier or a small cross-section here doesn't show that the real capture is slow."}, "known_error": "A random sample, of 69 levels of 25 defects, was repeated in HSE06 in a cell about twice as large, at one k-point. In gaps over 2 eV the levels moved by 0.3% of the gap on average, the relaxation energies by 1.5% of their mean and the barriers by 5% of theirs. In narrower gaps those were 1.3%, 7% and 27%, the last mostly in a few cases. Cross-sections typically moved under twofold, but at worst by over 10⁵ (in Ge). By the later, fuller set of those repeats, about one in nine distances between the minima, and one in seven Huang–Rhys factors, moved by 10% or more. Searching 26 crossings in all coordinates changed their barriers by about 20% of their mean, and lowered 5 by over 0.1 eV. In a small cell, VASP's HSE06 repeated 172 sums of the two relaxation energies to 0.3% of their mean in the wider gaps, and to 0.5% in the narrower. In one more it ended in another electronic state, and was 55% higher. A barrier that rests on an extended curve is rough. Searching 61 defects again, with three times the random moves, found a lower state at 7 of their 183 stable charges (4%).", "definitions": "Q is the mass-weighted distance along the straight line from the higher charge's minimum (x = 0) to the lower's (x = 1). A charge's relaxation energy is its energy at the other's structure above its own minimum. Its phonon energy is from the cell's curvature along Q about that minimum, and its Huang–Rhys factor counts the phonons in its relaxation. A barrier on the curves is the least classical energy at which the two states meet, with the carrier at its band's edge. Tunnelling or a crossing off the line can make a real activation energy far lower, and a repulsive centre's field adds to it. Marcus's is (released − λ)²/4λ, for the mean relaxation energy λ, where the two are within twofold. A capture is inverted if it releases more than the final charge's relaxation energy. Light's energies are vertical ones, between the level and that band's edge. They're given where they lie in the gap and both charges keep the carrier on the defect, and don't show that it glows. A width is at half height, for a Gaussian. It takes one vibration along the line for all those in the cell, and so is narrower than they would give wherever soft and stiff ones both take part. A cross-section is for direct capture by many phonons alone, into one final structure, and is the coefficient over √(3kT/m), with the density-of-states mass. It leaves out capture through excited or hydrogen-like states, other vibrations, Auger capture and light, so a real one can be far larger. The carrier is taken to be in its band, though many oxides trap holes by themselves. A host's atom between the sites, with an empty site beside it, has sometimes just swung aside by about 1 Å, with its bonds whole. A small v is a vacancy.", "notes_with_values_in_HSE06_unless_they_name_another_method": ["In this host HSE06 traps a hole with no defect, about 0.24 eV from its band's edge. So a defect binds one only by as much as its level is deeper than that.", "Some of these results are doubtful; see the notes after them."], "band_gap_eV": {"HSE06": 4.21, "DD-r²SCAN": 5.54, "HISS": 5.39, "r²SCAN": 3.02}, "level_above_valence_band_eV": {"HSE06": 0.06, "DD-r²SCAN": 0.73, "HISS": 0.52}, "distance_between_the_minima_u½Å": {"HSE06": 2.44, "DD-r²SCAN": 2.87, "HISS": 3.02}, "longest_move_of_an_atom_Å": {"HSE06": 0.26, "DD-r²SCAN": 0.21, "HISS": 0.2}, "part_of_each_relaxation_energy_from_ions_beyond_the_cell_eV": 0.3, "states": [{"charge": 2, "net_spin_μB": 2, "structure_in_HSE06": "One Al lies on a 6-fold site of Ga, with 6 O at 1.84 to 1.98 Å. One O lies 0.81 Å from a 3-fold site of O, with 1 O at 1.29 Å and 1 Al at 1.91 Å. Those two atoms are 1.91 Å apart.", "relaxation_is_a_rough_one_from_an_extended_curve_in": "HSE06, DD-r²SCAN and HISS", "relaxation_energy_eV": {"HSE06": 0.86, "DD-r²SCAN": 1.31, "HISS": 1.4}, "phonon_energy_meV": {"HSE06": 35, "DD-r²SCAN": 31, "HISS": 31}, "Huang_Rhys_factor": {"HSE06": 20.0, "DD-r²SCAN": 36.0, "HISS": 40.0}}, {"charge": 1, "net_spin_μB": 1, "structure_in_HSE06": "One Al lies on a 6-fold site of Ga, with 6 O at 1.84 to 1.98 Å. One O lies 0.81 Å from a 3-fold site of O, with 1 O at 1.29 Å and 1 Al at 1.91 Å. Those two atoms are 1.91 Å apart.", "relaxation_energy_eV": {"HSE06": 1.43, "DD-r²SCAN": 1.52, "HISS": 1.6}, "phonon_energy_meV": {"HSE06": 38, "DD-r²SCAN": 37, "HISS": 37}, "Huang_Rhys_factor": {"HSE06": 33.0, "DD-r²SCAN": 37.0, "HISS": 39.0}}], "electron_capture": {"reaction": "Al_Ga–O_i(+2) + e⁻ → Al_Ga–O_i(+1)", "centre": "attractive", "energy_released_eV": {"HSE06": 4.15, "DD-r²SCAN": 4.81, "HISS": 4.87}, "barrier_rests_on_an_extended_curve_in": "HSE06, DD-r²SCAN and HISS", "barrier_on_the_curves_eV": {"HSE06": 0.91, "DD-r²SCAN": 1.55, "HISS": 1.51}, "Marcus's_barrier_eV": {"HSE06": 1.98, "DD-r²SCAN": 2.04, "HISS": 1.88}, "emitted_light_eV": {"HSE06": 2.72, "DD-r²SCAN": 3.29, "HISS": 3.26}, "its_width_at_0_K_eV": {"HSE06": 0.67, "DD-r²SCAN": 0.62, "HISS": 0.62}, "doubts_on_the_cross_section": "The coupling along the line is very weak, as it is where symmetry forbids it, so other vibrations, or a band just past the edge, may carry the capture. An attractive centre often captures much faster through its hydrogen-like states.", "direct_multiphonon_cross_section_at_300_K_cm²": {"HSE06": "under 1e-24", "DD-r²SCAN": "under 1e-24", "HISS": "under 1e-24"}, "in_HSE06": {"coupling_eV_per_u½Å": 0.0026, "coupling_taken_at": "Al_Ga–O_i(+2)", "Sommerfeld_factor_at_300_K": 15.0}}, "hole_capture": {"reaction": "Al_Ga–O_i(+1) + h⁺ → Al_Ga–O_i(+2)", "centre": "repulsive", "energy_released_eV": {"HSE06": 0.06, "DD-r²SCAN": 0.73, "HISS": 0.52}, "barrier_rests_on_an_extended_curve_in": "DD-r²SCAN and HISS", "barrier_on_the_curves_eV": {"HSE06": 0.26, "DD-r²SCAN": 0.07, "HISS": 0.15}, "Marcus's_barrier_eV": {"HSE06": 0.26, "DD-r²SCAN": 0.08, "HISS": 0.16}, "absorbed_light_that_frees_the_carrier_eV": {"HSE06": 1.49, "DD-r²SCAN": 2.25, "HISS": 2.13}, "doubts_on_the_cross_section": "A point charge overstates the repulsion of so heavy or weakly screened a carrier.", "direct_multiphonon_cross_section_at_300_K_cm²": {"HSE06": 2.1e-23, "DD-r²SCAN": 3.7e-20, "HISS": 1.9e-21}, "its_range_among_the_hybrids_in_decades": 3.2, "in_HSE06": {"coupling_eV_per_u½Å": 0.032, "coupling_taken_at": "Al_Ga–O_i(+2)", "Sommerfeld_factor_at_300_K": 1.4e-05, "coefficient_at_300_K_cm³_per_s": 1.2e-16, "cross_section_cm²": {"150 K": "under 1e-24", "450 K": 1.3e-21}, "its_activation_energy_near_300_K_eV": 0.3}}, "agreement_between_methods": {"the_level_lies": {"in the gap's lower half": "HSE06, DD-r²SCAN and HISS"}, "the_lower_barrier_on_the_curves_is": {"the hole's": "HSE06, DD-r²SCAN and HISS"}, "the_electron's_capture_is": {"inverted": "HSE06, DD-r²SCAN and HISS"}, "the_hole's_capture_is": {"not inverted": "HSE06, DD-r²SCAN and HISS"}, "range_of_λ_among_the_hybrids_as_percent_of_its_mean": 26}, "atoms_in_HSE06": {"orbital_that_takes_the_carrier": "By Löwdin's projections at x = 0.5 and one k-point, which can make like atoms differ, it has 42% on O8 (mostly p) and 34% on O9 (mostly p), and 47% on the half of the atoms that is furthest from the defect.", "bonds_and_near_distances_that_change_most_Å_from_+2_to_+1": ["O8–O9 2.33 → 2.81", "O8–Ga4 2.080 → 1.944", "Ga5–O9 2.039 → 1.934", "Ga2–O8 1.940 → 1.848", "O8–Ga3 1.914 → 1.834", "Ga7–O9 1.908 → 1.838", "Ga6–O9 1.901 → 1.834"], "columns": "atom | place at x = 0, in Å from the defect's middle | move to x = 1, in Å | moments at x = 0 and 1, in μB | Bader charges likewise", "nearest_atoms": ["O1 | -0.30 0.47 0.77 | -0.01 0.01 -0.01 | 0.48 0.49 | -0.43 -0.43", "Al1 | 0.30 -0.47 -0.77 | -0.01 0.00 0.00 | 0.01 0.01 | 2.59 2.59", "O2 | -0.08 1.74 0.95 | -0.01 0.01 -0.01 | 0.40 0.40 | -0.44 -0.45", "O3 | 0.45 -1.81 -2.02 | -0.01 0.01 -0.02 | 0.00 0.00 | -1.46 -1.46", "O4 | 2.09 -0.29 -0.26 | 0.00 0.00 0.00 | 0.01 0.01 | -1.43 -1.43", "O5 | 0.00 -1.87 0.52 | -0.02 0.02 -0.03 | 0.01 0.01 | -1.40 -1.42", "O6 | -1.58 -0.35 -1.26 | -0.01 0.01 -0.01 | 0.01 0.01 | -1.42 -1.42", "O7 | 0.44 1.17 -1.87 | -0.01 0.01 0.00 | 0.00 0.00 | -1.43 -1.43", "Ga1 | 0.57 1.32 2.86 | 0.00 -0.02 -0.02 | 0.01 0.01 | 1.99 1.99", "Ga2 | 0.30 -1.71 2.31 | 0.06 -0.06 -0.01 | 0.01 0.00 | 1.99 1.99", "O8 | 1.29 -3.29 2.83 | 0.07 0.00 -0.21 | 0.51 0.00 | -1.00 -1.34", "Ga3 | 0.34 -4.88 2.36 | 0.05 0.05 -0.01 | 0.01 0.00 | 1.98 1.98", "Ga4 | 3.37 -3.32 2.99 | -0.10 0.00 -0.03 | 0.00 0.00 | 2.05 2.05", "Ga5 | -1.19 -3.29 5.02 | 0.07 0.00 0.03 | 0.00 0.00 | 2.05 2.05", "Ga6 | 1.81 -1.75 5.64 | -0.04 -0.04 0.02 | 0.00 0.00 | 1.98 1.98", "O9 | 0.85 -3.31 5.13 | -0.06 0.00 0.25 | 0.39 0.00 | -1.08 -1.34", "Ga7 | 1.82 -4.86 5.66 | -0.04 0.03 0.03 | 0.00 0.00 | 1.98 1.98"]}, "curves_in_HSE06": {"columns": "x | Q in u½Å | the cell's energy in eV above its own minimum, of Al_Ga–O_i(+2) | of Al_Ga–O_i(+1). Brackets mark a point that the curve leaves out, as one charge's electrons are changing their state there or before it, and a dash one that wasn't obtained.", "points": ["-1.40 | -3.42 | 2.650 | –", "-1.10 | -2.68 | 1.449 | –", "-0.77 | -1.88 | 0.639 | (3.296)", "-0.43 | -1.04 | 0.176 | 2.432", "0.00 | 0.00 | 0.000 | 1.134", "0.25 | 0.61 | 0.050 | 0.622", "0.50 | 1.22 | 0.183 | 0.270", "0.75 | 1.83 | 0.349 | 0.066", "1.00 | 2.44 | (0.409) | 0.000", "1.36 | 3.32 | (0.533) | 0.133", "1.77 | 4.32 | (0.965) | 0.590", "2.20 | 5.37 | – | 1.390", "2.66 | 6.49 | – | 2.588"]}, "repeats": {"HSE06_in_80_sites_at_one_k_point": {"note": "A relaxation energy is a rough one, from an extended curve.", "level_above_valence_band_eV": 0.11, "distance_u½Å": 2.31, "relaxation_energies_eV": [1.1, 1.42], "barriers_eV": {"electron": 0.91}}, "HSE06_in_340_sites_at_one_k_point": {"note": "A relaxation energy is a rough one, from an extended curve.", "level_above_valence_band_eV": 0.07, "distance_u½Å": 2.51, "relaxation_energies_eV": [1.05, 1.42], "barriers_eV": {"electron": 0.93}, "cross_sections_at_300_K_cm²": {"electron": "under 1e-24", "hole": 1.3e-23}}}, "host_crystal": {"primitive_cell_Å": ["0.0000 3.0398 0.0000", "-1.3888 0.0000 5.6410", "6.1283 -1.5199 0.0022"], "supercell_matrix": [[-2, -2, -1], [-4, 1, 0], [1, -1, -2]], "nearest_image_Å": 12.6, "means_over_directions_in_r²SCAN": {"optical_permittivity": 3.78, "static_permittivity": 11.0, "mean_longitudinal_optical_phonon_meV": 80}, "masses_of_one_band_and_valley_in_HSE06": {"electron": {"density_of_states": 0.27, "harmonic_mean": 0.27}, "hole": {"density_of_states": 3.7, "harmonic_mean": 3.6}}}, "notes_on_the_results": {"notes_with_values_in_HSE06_unless_they_name_another_method": ["This Al_Ga–O_i(+2) lies 0.30 eV above the lowest that was found at that charge, which lies on site 1 of Ga's 2 kinds (4 O at a mean 1.84 Å in the crystal). The level between the two charges' lowest states, which needs a change of site, is at 0.35 eV from the valence band's edge.", "The search for starts, in HSE06 or r²SCAN, met a state a little under its own lowest Al_Ga–O_i(+2), at this charge or another, in which the host had rearranged further or another defect had formed. That state wasn't taken as a start.", "In r²SCAN a carrier spread over the cell on relaxing, so there are no values."]}, "run_times": ["HSE06 relaxation and search for lower electronic states in our DFT code, 4 runs (171 atoms): 28 to 51 s each on one H100.", "HSE06 in our DFT code: both charges' relaxations, the points of both curves, and the searches for lower electronic states, 3 runs (81 to 341 atoms): 98 to 849 s each on one H100.", "HSE06 relaxation of the perfect supercell, and band edges in the primitive cell, in our DFT code, 3 runs (80 to 340 atoms): 13 to 27 s each on one H200.", "HSE06 electron–phonon couplings with the band edges in our DFT code, 2 runs (171 to 341 atoms): 124 to 604 s each on one H100.", "DD-r²SCAN in our DFT code: both charges' relaxations, the points of both curves, and the searches for lower electronic states (171 atoms): 348 s on one H100.", "DD-r²SCAN relaxation of the perfect supercell, and band edges in the primitive cell, in our DFT code (170 atoms): 17 s on one H200.", "HISS in our DFT code: both charges' relaxations, the points of both curves, and the searches for lower electronic states (171 atoms): 441 s on one H100.", "HISS relaxation of the perfect supercell, and band edges in the primitive cell, in our DFT code (170 atoms): 51 s on one H200.", "r²SCAN in our DFT code: both charges' relaxations, the points of both curves, and the searches for lower electronic states (171 atoms): 1,023 s on 32 vCPUs (Intel Xeon 6975P-C).", "r²SCAN relaxation of the perfect supercell, and band edges in the primitive cell, in our DFT code (170 atoms): 20 s on 32 vCPUs (AMD EPYC).", "HSE06 search for the two states' crossing in all coordinates, in our DFT code (171 atoms): 360 s on one H100."]}